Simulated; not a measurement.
{"formula": "(H3O)Sc(H5O2)F5·2H2O", "space_group": "Pc", "property": "electric field gradients and quadrupole couplings", "method": {"name": "r²SCAN+rVV10", "program": "dft", "known_error": "In our tests on 74 crystals, 83 quadrupole couplings of various elements lay typically 10% from the measured ones, and within 25% four times in five, though small ones can be far off."}, "notes": ["The gradients are for atoms at rest. Vzz is the tensor's principal value of largest size. A coupling is the size of eQVzz/h, for the isotope's tabulated quadrupole moment Q (Stone, IAEA, INDC(NDS)-0833, 2021). A site's number counts its element's sites in the structure's order.", "Our tests had no ²H. Where water or a CH₃, NH₃ or NH₄ group turns, a measured coupling is an average, and can be far smaller.", "The remaining notes are on the crystal's structure and ground state.", "The gap in r²SCAN+rVV10 is typically 20 to 30% too narrow, by our tests."], "caution": "Some of these results are doubtful; see the notes after them.", "structure": {"cell": {"a": 7.83, "b": 4.033, "c": 13.546, "beta": 107.16}, "sites": [["Sc", "2a", -0.0005, 0.0027, -0.0011], ["O", "2a", 0.1466, 0.3973, 0.7797], ["O", "2a", 0.4656, 0.3278, 0.168], ["O", "2a", 0.4969, 0.3541, 0.5068], ["O", "2a", 0.5252, 0.3259, 0.8246], ["O", "2a", 0.8453, 0.3969, 0.217], ["H", "2a", 0.1711, 0.2458, 0.7282], ["H", "2a", 0.1707, 0.2644, 0.8438], ["H", "2a", 0.3486, 0.2081, 0.1551], ["H", "2a", 0.3939, 0.2055, 0.4799], ["H", "2a", 0.4731, 0.4569, 0.1049], ["H", "2a", 0.4919, 0.4778, 0.2364], ["H", "2a", 0.5178, 0.4363, 0.8876], ["H", "2a", 0.6031, 0.2114, 0.5283], ["H", "2a", 0.6411, 0.2127, 0.8404], ["H", "2a", 0.8262, 0.2586, 0.1537], ["H", "2a", 0.8281, 0.2436, 0.271], ["H", "2a", 0.9908, 0.4999, 0.2469], ["F", "2a", 0.1811, 0.0068, 0.1398], ["F", "2a", 0.2074, 0.0237, 0.9415], ["F", "2a", 0.7951, 0.0179, 0.0599], ["F", "2a", 0.8259, 0.0024, 0.8575], ["F", "2a", 1.0004, 0.4952, 0.501]], "relaxed_in": "r²SCAN+rVV10", "starting_structure": "a guess, made by putting other elements into another crystal's structure, and relaxing or resizing it with learned potentials"}, "values": {"sites": {"Sc": {"Vzz_1e21_V_per_m2": 1.47, "asymmetry": 0.84, "Vzz_axis": "along b (towards a neighbouring F)", "isotope": "45Sc", "quadrupole_coupling_size_MHz": 7.84, "highest_NQR_line_MHz": 1.55}, "O1": {"Vzz_1e21_V_per_m2": -12.2, "asymmetry": 0.59, "isotope": "17O", "quadrupole_coupling_size_MHz": 7.58, "highest_NQR_line_MHz": 2.15}, "O2": {"Vzz_1e21_V_per_m2": -12.9, "asymmetry": 0.23, "isotope": "17O", "quadrupole_coupling_size_MHz": 7.98, "highest_NQR_line_MHz": 2.37}, "O3": {"Vzz_1e21_V_per_m2": -11.4, "asymmetry": 0.93, "isotope": "17O", "quadrupole_coupling_size_MHz": 7.03, "highest_NQR_line_MHz": 1.88}, "O4": {"Vzz_1e21_V_per_m2": -13.1, "asymmetry": 0.73, "isotope": "17O", "quadrupole_coupling_size_MHz": 8.13, "highest_NQR_line_MHz": 2.25}, "O5": {"Vzz_1e21_V_per_m2": -11.7, "asymmetry": 0.5, "isotope": "17O", "quadrupole_coupling_size_MHz": 7.27, "highest_NQR_line_MHz": 2.09}, "H1": {"Vzz_1e21_V_per_m2": 3.11, "asymmetry": 0.12, "isotope": "2H", "quadrupole_coupling_size_MHz": 0.215, "highest_NQR_line_MHz": 0.168}, "H2": {"Vzz_1e21_V_per_m2": 3.03, "asymmetry": 0.12, "isotope": "2H", "quadrupole_coupling_size_MHz": 0.209, "highest_NQR_line_MHz": 0.163}, "H3": {"Vzz_1e21_V_per_m2": 2.55, "asymmetry": 0.15, "isotope": "2H", "quadrupole_coupling_size_MHz": 0.176, "highest_NQR_line_MHz": 0.139}, "H4": {"Vzz_1e21_V_per_m2": 3.28, "asymmetry": 0.1, "isotope": "2H", "quadrupole_coupling_size_MHz": 0.227, "highest_NQR_line_MHz": 0.176}, "H5": {"Vzz_1e21_V_per_m2": 2.17, "asymmetry": 0.17, "isotope": "2H", "quadrupole_coupling_size_MHz": 0.15, "highest_NQR_line_MHz": 0.119}, "H6": {"Vzz_1e21_V_per_m2": 1.03, "asymmetry": 0.41, "isotope": "2H", "quadrupole_coupling_size_MHz": 0.071, "highest_NQR_line_MHz": 0.061}, "H7": {"Vzz_1e21_V_per_m2": 3.46, "asymmetry": 0.12, "isotope": "2H", "quadrupole_coupling_size_MHz": 0.239, "highest_NQR_line_MHz": 0.187}, "H8": {"Vzz_1e21_V_per_m2": 3.36, "asymmetry": 0.1, "isotope": "2H", "quadrupole_coupling_size_MHz": 0.232, "highest_NQR_line_MHz": 0.18}, "H9": {"Vzz_1e21_V_per_m2": 3.33, "asymmetry": 0.13, "isotope": "2H", "quadrupole_coupling_size_MHz": 0.23, "highest_NQR_line_MHz": 0.18}, "H10": {"Vzz_1e21_V_per_m2": 2.81, "asymmetry": 0.12, "isotope": "2H", "quadrupole_coupling_size_MHz": 0.194, "highest_NQR_line_MHz": 0.151}, "H11": {"Vzz_1e21_V_per_m2": 2.8, "asymmetry": 0.13, "isotope": "2H", "quadrupole_coupling_size_MHz": 0.194, "highest_NQR_line_MHz": 0.151}, "H12": {"Vzz_1e21_V_per_m2": -0.37, "asymmetry": 0.96, "isotope": "2H", "quadrupole_coupling_size_MHz": 0.026, "highest_NQR_line_MHz": 0.026}, "F1": {"Vzz_1e21_V_per_m2": -4.13, "asymmetry": 0.3}, "F2": {"Vzz_1e21_V_per_m2": -3.48, "asymmetry": 0.17}, "F3": {"Vzz_1e21_V_per_m2": -3.6, "asymmetry": 0.09}, "F4": {"Vzz_1e21_V_per_m2": -3.72, "asymmetry": 0.41}, "F5": {"Vzz_1e21_V_per_m2": 4.96, "asymmetry": 0.13}}}, "ground_state": {"method": "r²SCAN+rVV10", "program": "dft", "energy_above_hull_meV_per_atom": 0, "magnetic_order": "none"}, "notes_on_the_results": {"notes": ["Where the asymmetry is near 1, Vzz's sign and axis say little."]}, "run_times": {"this_property": ["r²SCAN+rVV10 single point with electric field gradients (46 atoms, 100 k-points): 35 s on 16 vCPUs (Intel Xeon)."]}}